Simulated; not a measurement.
{"film": "amorphous Na₂Si₂O₅", "guest": "La", "charge": "+3", "method": "Plane-wave PAW DFT in our DFT code, at Γ, in fixed periodic cells with one added atom of the guest. Many starts were proposed by a learned potential, and r²SCAN found every structure here, with a cutoff of 330 eV, coarse grids and a held total spin. Energies are single points at those structures, with a free spin and the program's search for lower electronic states, in r²SCAN, r²SCAN+rVV10 and PBEsol at 570 eV, and in HSE06 and DD-PBE0 at 510 eV. (The cutoffs are smooth, and the program's warnings quote their upper ends, 10% higher.) Another method may prefer another site, spin or path than r²SCAN's. DD-PBE0 is PBE0 with 1/ε∞ of exact exchange, here 0.44. A full shell with a wide gap was tested for a magnetic state only in r²SCAN. There is no spin–orbit coupling, and no thermal or zero-point term. A cell's highest filled and lowest empty Kohn–Sham levels are given where they lie at the guest, shifted for its images, which can put them outside the gap.", "cells": "The film is modelled by 6 periodic cells, with no surface, which were chosen from 8 for a low energy, a wide gap and few dangling bonds. First the learned potential PET-MAD-S 1.6 quenched them from the melt at a median rate of about 70 K/ps, with springs to keep hot anions from pairing. r²SCAN, in an earlier build of our DFT code, then aged each by keeping whichever of over 100 local disturbances lowered it, and r²SCAN+rVV10 relaxed it to zero stress. This record uses 2 of them.", "check_against_measurements": "This film and charge haven't been checked. In the method's main check, which it missed, singly charged ions' barriers in SiO₂ and As₂Se₃ were about a quarter too low. Six looser comparisons were from 56% too low to 31% too high, and four disputed or doubtful measurements were missed by factors of 2 to 9.", "known_errors": "Cells' barriers scatter by a median 21% of their mean. A missed chain leaves a barrier too high, and a missed site too low. Searched twice as hard from another seed, 11 barriers under 2.8 eV moved by a mean of 7% (37% at worst). Higher ones are usually too high: 11 moved by a mean of 12% (39% at worst), mostly downwards. The RPA, at r²SCAN's structures, differed from 113 full shells' barriers by a mean of 4%, and VASP's r²SCAN from 14 barriers by 1%. In cells four times as large, 9 barriers at charge +1 moved by a mean of 1.4%, and 3 other saddles weren't found again. Real films have rarer and deeper traps, and other defects, than a few small cells do.", "film_alone": {"atoms_in_a_cell": {"Na": 24, "O": 60, "Si": 24}, "density_g_per_cm3": 2.49, "r²SCAN_permittivity_at_Γ_as_a_median_of_three_cells": {"static": 5.92, "optical": 2.27}, "gap_at_Γ_eV": {"r²SCAN": 4.28, "r²SCAN+rVV10": 4.16, "PBEsol": 3.69, "HSE06": 5.36, "DD-PBE0": 8.0}}, "definitions": "A cell's barrier is the highest top on the lowest chain of hops found that takes the guest from its lowest site to a site at least 10 Å away, and counts from the lowest site. The search, in r²SCAN, pulled the guest from the low sites in many directions, ran elastic bands between some of them, converged the saddles that mattered, and relaxed to both sides of each. The other methods were run only at the first site and r²SCAN's one or two highest tops, so they can miss their own highest. It's that atom's own barrier, with no field and no other defect. The charge is the whole cell's, and the barrier has no correction for its images. The film's strain energy is that of its atoms as they stand, with the guest taken away, over the untouched film. Its lasting change compares the last site with the first, each emptied and relaxed. Two of the film's atoms count as bonded up to 0.33 Å over their covalent radii's sum, unless both are Si, Ge, B or P and they share two or more N, O or C neighbours. A bond is listed as broken or made only if their distance also changes by over 0.5 Å, and a metal's contacts with metals, Si or Ge aren't listed.", "this_charge's_mean_energy_over_the_stablest_at_mid-gap_eV": {"r²SCAN": 0.0, "HSE06": 0.0}, "mean_barrier_eV": {"r²SCAN": 3.35, "r²SCAN+rVV10": 3.37, "PBEsol": 3.14, "HSE06": 3.28, "DD-PBE0": 3.35}, "methods_spread_percent_of_r²SCAN's": 7, "methods_agree_on_the_cells'_order": true, "rates": {"about": "log₁₀ of the rate a second of such a move, from each method's mean barrier, with an assumed prefactor of 10¹³ a second, no field, and the film and the charge unchanged. An error of 0.2 eV is 1.5 powers of ten at 400 °C.", "100 °C": {"r²SCAN": -32.2, "r²SCAN+rVV10": -32.5, "PBEsol": -29.4, "HSE06": -31.3, "DD-PBE0": -32.2, "r²SCAN's_slowest_and_fastest_cells": [-40.5, -24.1]}, "400 °C": {"r²SCAN": -12.1, "r²SCAN+rVV10": -12.2, "PBEsol": -10.5, "HSE06": -11.6, "DD-PBE0": -12.1, "r²SCAN's_slowest_and_fastest_cells": [-16.6, -7.6]}}, "by_cell": {"cell 1": {"search": "7 paths that a learned potential proposed, 591 pulls (19 of them drawing together atoms of the film that had lost a bond) and 16 bands met 299 sites and 73 converged saddles, in 31,807 force calls, of which the last 4,530 gained little or nothing.", "barrier_eV": {"r²SCAN": 2.75, "r²SCAN+rVV10": 2.78, "PBEsol": 2.54, "HSE06": 2.61, "DD-PBE0": 2.57}, "r²SCAN": {"lowest_site": {"film's_bonds_changed": {"broken": {"Na–O": 14, "Si–O": 1}, "made": {"Na–O": 13, "Si–O": 1}}, "neighbours_Å": "O 2.38, O 2.43, O 2.46, O 2.47, O 2.55, O 2.62, O 3.04", "guest's_Bader_charge_e": 2.24, "cell's_moment_μB": 0, "film's_strain_energy_eV": 6.72, "atoms_within_3.6_Å_of_the_guest_xyz": "O 0.41 0.59 -2.26; O 2.39 0.35 -0.27; O 1.26 0.42 2.08; O -0.44 2.40 0.40; O -1.97 -0.22 1.61; O 1.07 -2.30 0.64; Si 2.64 0.65 1.28; O -1.59 -1.57 -2.06; Si -1.77 0.51 3.01; Si -0.49 3.01 1.88; Na -2.50 -2.39 0.98"}, "highest_top": {"distance_from_the_lowest_site_Å": 1.9, "film's_bonds_changed_since_then": {"broken": {"Na–O": 14, "Si–O": 1}, "made": {"Na–O": 11, "Si–O": 1}}, "neighbours_Å": "O 2.21, O 2.26, O 2.30, O 2.47, O 2.75", "guest's_Bader_charge_e": 2.19, "cell's_moment_μB": 0, "film's_strain_energy_eV": 6.24, "atoms_within_3.6_Å_of_the_guest_xyz": "O -0.28 -0.73 -2.07; O 2.01 -0.73 0.73; O -1.10 1.41 1.45; O 1.51 1.39 -1.36; O 0.33 -0.42 2.70; Si 1.98 -0.36 2.29; Si -0.71 0.89 2.92; Si -1.08 0.25 -3.02; O -2.17 1.15 -2.13; Na 2.53 -0.66 -2.33; Na 0.12 -2.82 -2.19"}, "hops": [{"top_eV": 1.4, "neighbours_at_the_top_Å": "O 2.34, O 2.43, O 2.47, O 2.53, O 2.58, O 2.64, O 2.77", "next_site_eV": 0.47, "neighbours_there_Å": "O 2.33, O 2.48, O 2.52, O 2.53, O 2.57, O 2.63, O 2.79", "guest_moves_Å": 0.4, "film's_largest_move_Å": 1.2}, {"top_eV": 2.75, "top_is": "the highest point of a pull or a band, as no saddle converged", "neighbours_at_the_top_Å": "O 2.21, O 2.26, O 2.30, O 2.47, O 2.75", "next_site_eV": 0.9, "neighbours_there_Å": "O 2.29, O 2.37, O 2.43, O 2.43, O 2.52, O 2.62, O 3.15", "guest_moves_Å": 3.7, "film's_largest_move_Å": 2.6, "lesser_sites_passed": 2}, {"top_eV": 1.72, "neighbours_at_the_top_Å": "O 2.26, O 2.36, O 2.44, O 2.44, O 2.91, O 3.03, O 3.08", "next_site_eV": 0.96, "neighbours_there_Å": "O 2.31, O 2.38, O 2.50, O 2.52, O 2.54, O 2.84, O 3.23", "guest_moves_Å": 2.1, "film's_largest_move_Å": 3.3, "lesser_sites_passed": 3}, {"top_eV": 1.84, "neighbours_at_the_top_Å": "O 2.31, O 2.35, O 2.48, O 2.49, O 2.65, O 2.76, O 3.19", "next_site_eV": 0.91, "neighbours_there_Å": "O 2.27, O 2.46, O 2.50, O 2.55, O 2.58, O 2.75, O 3.11", "guest_moves_Å": 1.2, "film's_largest_move_Å": 1.4, "lesser_sites_passed": 1}, {"top_eV": 1.64, "neighbours_at_the_top_Å": "O 2.31, O 2.38, O 2.40, O 2.63, O 2.73, O 2.79, O 2.83", "next_site_eV": 0.29, "neighbours_there_Å": "O 2.30, O 2.38, O 2.48, O 2.48, O 2.53, O 2.69", "guest_moves_Å": 3.0, "film's_largest_move_Å": 4.1, "lesser_sites_passed": 2}, {"top_eV": 2.27, "neighbours_at_the_top_Å": "O 2.25, O 2.42, O 2.55, O 2.55, O 2.65, O 2.87, O 2.96", "next_site_eV": 2.21, "neighbours_there_Å": "O 2.25, O 2.42, O 2.53, O 2.59, O 2.62, O 2.87, O 2.97", "guest_moves_Å": 2.8, "film's_largest_move_Å": 3.8, "lesser_sites_passed": 8}], "film's_bonds_changed_at_the_end": {"broken": {"Na–O": 35, "Si–O": 1}, "made": {"Na–O": 33, "Si–O": 1}}, "lasting_change_in_the_film_eV": 0.81}}, "cell 2": {"search": "334 pulls (4 of them drawing together atoms of the film that had lost a bond) and 12 bands met 239 sites and 29 converged saddles, in 23,655 force calls, of which the last 8,212 gained little or nothing.", "barrier_eV": {"r²SCAN": 3.96, "r²SCAN+rVV10": 3.97, "PBEsol": 3.74, "HSE06": 3.96, "DD-PBE0": 4.14}, "r²SCAN": {"lowest_site": {"film's_bonds_changed": {"broken": {"Na–O": 28, "Si–O": 1}, "made": {"Na–O": 23, "Si–O": 1}}, "neighbours_Å": "O 2.36, O 2.37, O 2.41, O 2.41, O 2.58, O 2.60", "guest's_Bader_charge_e": 2.24, "cell's_moment_μB": 0, "film's_strain_energy_eV": 6.14, "atoms_within_3.6_Å_of_the_guest_xyz": "O 1.53 -1.06 1.45; O -2.33 0.39 0.01; O -0.70 -2.29 0.27; O -0.25 2.06 1.24; O -0.14 1.12 -2.33; O 1.38 -0.99 -1.96; Si 0.82 0.08 -3.03; Na 1.51 -2.80 -0.38; Na -1.90 2.54 -0.99; Si -3.27 -0.73 -0.69"}, "highest_top": {"distance_from_the_lowest_site_Å": 2.0, "film's_bonds_changed_since_then": {"broken": {"Na–O": 7}, "made": {"Na–O": 8}}, "neighbours_Å": "O 2.30, O 2.43, O 2.43, O 2.60, O 2.66, O 2.84, O 2.87, Na 2.93", "guest's_Bader_charge_e": 2.2, "cell's_moment_μB": 0, "film's_strain_energy_eV": 7.92, "atoms_within_3.6_Å_of_the_guest_xyz": "O -0.28 -1.57 1.66; O 2.13 0.44 -1.08; O -2.36 0.11 -0.57; O -1.58 1.38 1.53; O 0.36 2.41 -1.06; Si 1.36 1.55 -1.94; O 2.01 0.13 2.00; O 0.27 0.55 -2.80; Na -1.79 -2.17 -0.83; Si -2.76 0.45 1.00; Na -1.73 2.05 -1.92; O 0.19 -3.00 -1.56; Si -1.73 -2.25 1.96; Na 1.92 -2.37 1.66; O -2.88 -1.02 1.76"}, "hops": [{"top_eV": 3.96, "top_is": "the highest point of a pull or a band, as no saddle converged", "neighbours_at_the_top_Å": "O 2.30, O 2.43, O 2.43, O 2.60, O 2.66, O 2.84, O 2.87, Na 2.93", "next_site_eV": 1.02, "neighbours_there_Å": "O 2.35, O 2.35, O 2.44, O 2.54, O 2.55, O 2.65, O 2.76", "guest_moves_Å": 3.8, "film's_largest_move_Å": 3.9, "lesser_sites_passed": 4}, {"top_eV": 2.26, "neighbours_at_the_top_Å": "O 2.22, O 2.36, O 2.41, O 2.90, O 2.92, O 2.95, O 3.27", "next_site_eV": 1.82, "neighbours_there_Å": "O 2.25, O 2.34, O 2.47, O 2.47, O 2.56, O 3.33", "guest_moves_Å": 2.5, "film's_largest_move_Å": 2.6}, {"top_eV": 3.75, "top_is": "the highest point of a pull or a band, as no saddle converged", "neighbours_at_the_top_Å": "O 2.24, O 2.40, O 2.42, O 2.57, O 2.59, O 3.13", "next_site_eV": 0.4, "neighbours_there_Å": "O 2.33, O 2.40, O 2.43, O 2.49, O 2.62, O 2.73, O 2.88, O 3.32", "guest_moves_Å": 0.8, "film's_largest_move_Å": 2.7, "lesser_sites_passed": 1}, {"top_eV": 2.0, "neighbours_at_the_top_Å": "O 2.24, O 2.30, O 2.41, O 2.49, O 2.64", "next_site_eV": 1.45, "neighbours_there_Å": "O 2.35, O 2.42, O 2.44, O 2.47, O 2.65, O 2.74, O 2.87", "guest_moves_Å": 2.9, "film's_largest_move_Å": 2.2, "lesser_sites_passed": 6}, {"top_eV": 3.62, "neighbours_at_the_top_Å": "O 2.31, O 2.44, O 2.46, O 2.49, O 2.62, O 2.98", "next_site_eV": 1.85, "neighbours_there_Å": "O 2.27, O 2.36, O 2.43, O 2.51, O 2.66", "guest_moves_Å": 4.7, "film's_largest_move_Å": 3.5, "lesser_sites_passed": 6}, {"top_eV": 3.61, "neighbours_at_the_top_Å": "O 2.28, O 2.31, O 2.36, O 2.74, O 2.79, O 3.16, Na 3.86", "next_site_eV": 2.94, "neighbours_there_Å": "O 2.33, O 2.37, O 2.48, O 2.50, O 2.75, O 2.75, O 3.06, O 3.07", "guest_moves_Å": 3.0, "film's_largest_move_Å": 1.5}], "film's_bonds_changed_at_the_end": {"broken": {"Na–O": 32}, "made": {"Na–O": 31}}, "lasting_change_in_the_film_eV": -0.44}}}, "doubts": ["Some of these results are doubtful; see the notes after them."], "notes_on_the_results": {"doubts": ["The highest top in cell 1 is the highest point of a pull or a band, as no saddle converged, so it's rough.", "In cell 1 the guest leaves the film damaged, so a lower way probably exists, which may be a collective one.", "The highest top in cell 2 is the highest point of a pull or a band, as no saddle converged, so it's rough."]}, "run_times": ["further relaxations at one charge, in r²SCAN at the searches' cutoff, in our DFT code, 2 runs (109 atoms): 803 to 1,242 s each on 8 vCPUs (AMD EPYC, Intel Xeon).", "a stretch of the search for hops, in r²SCAN at the searches' cutoff, in our DFT code, 9 runs (109 atoms): 4,210 to 7,859 s each on 16 vCPUs (AMD EPYC, AMD EPYC 9755, Intel Xeon, Intel Xeon 6975P-C).", "searches for saddles and their ends with a learned potential, and not DFT, 4 runs (109 atoms): 339 to 692 s each on one shared H100.", "saddles from proposed paths, in r²SCAN at the searches' cutoff, in our DFT code (109 atoms): 2,950 s on 8 vCPUs (AMD EPYC).", "bands that could complete a lower chain, in r²SCAN at the searches' cutoff, in our DFT code (109 atoms): 57 s on one H100.", "a stretch of the search for hops, in r²SCAN at the searches' cutoff, in our DFT code (109 atoms): 859 s on one H100.", "single points in r²SCAN, with the search for lower states, in our DFT code, 8 runs (108 to 109 atoms): 94 to 385 s each on 8 vCPUs (AMD EPYC 9755).", "single points in r²SCAN, then r²SCAN+rVV10, then PBEsol, with the search for lower states, in our DFT code, 4 runs (109 atoms): 70 to 90 s each on 8 vCPUs (AMD EPYC 9755).", "single points in HSE06, then DD-PBE0, with the search for lower states, in our DFT code, 4 runs (109 atoms): 15 to 21 s each on one H100.", "relaxations of the film with the guest taken out, in r²SCAN at the searches' cutoff, in our DFT code, 2 runs (108 atoms): 366 to 490 s each on 4 vCPUs (AMD EPYC 9755)."]}